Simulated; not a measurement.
{"formula": "HgCdSe2", "space_group": "I-42d", "property": "spin–orbit splittings at the band edges", "method": {"name": "r²SCAN with spin–orbit coupling", "program": "dft", "known_error": "In our tests on 11 semiconductors with no atom heavier than tellurium, r²SCAN's split-off energies were typically 5% under the measured ones (in Carrier and Wei, arXiv:cond-mat/0403409), while its gaps are usually too narrow, and its spin splittings have had only one test against measurement (Sakano et al., arXiv:1205.3005)."}, "notes": ["The bands, and so the gap, were made self-consistent with spin–orbit coupling, with no atom moved.", "Coordinates of k are in the reciprocal axes of the conventional cell.", "The remaining notes are on the crystal's structure and ground state.", "The ground state's two gaps alone don't show whether spin–orbit coupling has inverted the bands."], "caution": "Some of these results are doubtful; see the notes after them.", "values": {"r²SCAN_gap_without_the_coupling_eV": 0.21, "r²SCAN_gap_with_the_coupling_eV": 0.11, "valence_top_at": "near k = (0.01, 0.01, 0.02)", "conduction_bottom_at": "Γ", "valence_split_off_energy_eV": 0.29, "valence_spin_splitting_meV": 5, "conduction_spin_splitting_meV": 0, "conduction_spin_splitting_coefficient_α_eV_Å": 0.37}, "structure": {"cell": {"a": 6.117, "c": 12.268}, "sites": [["Hg", "4a", 0, 0, 0], ["Cd", "4b", 0, 0, 0.5], ["Se", "8d", 0.2531, 0.25, 0.125]], "relaxed_in": "r²SCAN+rVV10", "starting_structure": "a calculated one from the Alexandria database"}, "ground_state": {"method": "r²SCAN+rVV10", "program": "dft", "energy_above_hull_meV_per_atom": 17, "magnetic_order": "none"}, "notes_on_the_results": {"notes": ["In so narrow a gap the coupling may have inverted the bands, which this calculation doesn't check.", "r²SCAN's gap with the coupling, 0.11 eV, is well under HSE06's with spin–orbit coupling, 0.54, which can make the spin splittings many times too large.", "Without the coupling, the valence edge at Γ has three levels within 1.0 meV. With it, the second pair of levels there lies under 1 meV lower than the first, and the third 286 meV lower. That fits one threefold level which the crystal field has split, with a split-off energy of 285 meV, though the levels' orbitals weren't examined.", "Without the coupling, the conduction edge isn't a threefold level that lies clear of the other bands, so it gets no split-off energy.", "Spins at the valence edge: the band's two branches lie 5.2 meV apart. The edge lies 0.018 Å⁻¹ from Γ, where time reversal makes them meet, and 1.3 meV higher than the band there. At Γ the level is fourfold, or nearly, so no one linear coefficient describes it. In the directions that were tried, a step of 0.004 Å⁻¹ parts the two levels nearest the gap as an α of up to 0.15 eV Å would, which doesn't count.", "Spins at the conduction edge: the band's two branches lie within 1 meV of each other. Near Γ they part by 2αk, with a linear coefficient α of 0.37 eV Å across [0 0 1] and next to nothing along it. The spins turn the opposite way to k as k goes round the point, in Dresselhaus's pattern. Their component along any one axis makes up at most 50% of their squared length, with each direction of k weighted by its splitting squared. Rashba's pattern makes up 0% of the spins' squared length, with the same weights.", "The remaining notes are on the crystal's structure and ground state.", "In r²SCAN+rVV10, a gap as narrow as this crystal's is often half the real one, or less."]}, "run_times": {"this_property": ["r²SCAN single point, 2 runs (8 atoms): 6 s (36 k-points) and 10 s (200 k-points) on 4 vCPUs (AMD EPYC).", "r²SCAN single point with band energies, 2 runs (8 atoms, 5×5×5 k-mesh): 7 s (bands at 3 k-points) and 16 s (bands at 70 k-points) on 4 vCPUs (AMD EPYC).", "r²SCAN+SOC single point with band energies (8 atoms, 75 k-points, with a search for the band edges over many further k-points): 31 s on 16 vCPUs (AMD EPYC).", "Together these used 11 vCPU-minutes."]}}